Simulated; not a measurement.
{"formula": "Ag5Cl7", "space_group": "P-1", "property": "electric field gradients and quadrupole couplings", "method": {"name": "r²SCAN+rVV10", "program": "dft", "known_error": "In our tests on 74 crystals, 83 quadrupole couplings of various elements lay typically 10% from the measured ones, and within 25% four times in five, though small ones can be far off."}, "notes": ["The gradients are for atoms at rest. Vzz is the tensor's principal value of largest size. A coupling is the size of eQVzz/h, for the isotope's tabulated quadrupole moment Q (Stone, IAEA, INDC(NDS)-0833, 2021). A site's number counts its element's sites in the structure's order."], "caution": "Some of these results are doubtful; see the notes after them.", "structure": {"cell": {"a": 3.824, "b": 6.376, "c": 11.447, "alpha": 71.94, "beta": 79.01, "gamma": 80.02}, "sites": [["Ag", "1a", 0, 0, 0], ["Ag", "2i", 0.2095, 0.3782, 0.1785], ["Ag", "2i", 0.3142, 0.231, 0.5764], ["Cl", "1b", 0, 0, 0.5], ["Cl", "2i", 0.1833, 0.9543, 0.7857], ["Cl", "2i", 0.3644, 0.5054, 0.3602], ["Cl", "2i", 0.3474, 0.3205, 0.9431]], "relaxed_in": "r²SCAN+rVV10", "starting_structure": "a calculated one from the Alexandria database"}, "values": {"sites": {"Ag1": {"Vzz_1e21_V_per_m2": 1.44, "asymmetry": 0.9}, "Ag2": {"Vzz_1e21_V_per_m2": 2.99, "asymmetry": 0.45}, "Ag3": {"Vzz_1e21_V_per_m2": 3.44, "asymmetry": 0.82}, "Cl1": {"Vzz_1e21_V_per_m2": 19.5, "asymmetry": 0.49, "Vzz_axis": "towards a neighbouring Ag", "isotope": "35Cl", "quadrupole_coupling_size_MHz": 38.5, "highest_NQR_line_MHz": 20.0}, "Cl2": {"Vzz_1e21_V_per_m2": 13.3, "asymmetry": 0.49, "Vzz_axis": "at 21° to its shortest bond (to Ag)", "isotope": "35Cl", "quadrupole_coupling_size_MHz": 26.4, "highest_NQR_line_MHz": 13.7}, "Cl3": {"Vzz_1e21_V_per_m2": -9.73, "asymmetry": 0.72, "Vzz_axis": "at 90° to its shortest bond (to Ag)", "isotope": "35Cl", "quadrupole_coupling_size_MHz": 19.2, "highest_NQR_line_MHz": 10.4}, "Cl4": {"Vzz_1e21_V_per_m2": 11.9, "asymmetry": 0.19, "Vzz_axis": "towards a neighbouring Ag", "isotope": "35Cl", "quadrupole_coupling_size_MHz": 23.5, "highest_NQR_line_MHz": 11.8}}}, "ground_state": {"method": "r²SCAN+rVV10", "program": "dft", "energy_above_hull_meV_per_atom": 5, "magnetic_order": "none"}, "notes_on_the_results": {"notes": ["By Löwdin's projections, Cl1's p orbital along the axis of Vzz holds 1.65 electrons, and the two across it 1.94 each on average; Cl2's p orbital along the axis of Vzz holds 1.70 electrons, and the two across it 1.90 each on average; Cl4's p orbital along the axis of Vzz holds 1.73 electrons, and the two across it 1.90 each on average. These counts move charge from anions to cations, so they compare only between sites with like neighbours, and to about 0.03 electron. In our tests such counts followed large changes of a gradient, but not always those of about 10%.", "At Ag1, Ag2 and Ag3, a coarser mesh of k-points may change the gradient by up to a quarter, or by 0.04 × 10²¹ V/m² where it is small.", "Where the asymmetry is near 1, Vzz's sign and axis say little.", "The remaining notes are on the crystal's structure and ground state.", "The crystal's relaxation moved far from the starting structure.", "By the formula's charges, there are holes on its Ag or its anions, which r²SCAN+rVV10 may spread too far. So the real crystal may have moments or a gap, as most other salts with such holes do in our calculations."]}, "run_times": {"this_property": ["r²SCAN+rVV10 single point with electric field gradients, 2 runs (12 atoms): 35 s (416 k-points) and 59 s (780 k-points) on 16 vCPUs.", "r²SCAN+rVV10 single point (12 atoms, 416 k-points): 20 s on 16 vCPUs (AMD EPYC).", "Together these used 30 vCPU-minutes."]}}